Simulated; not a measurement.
{"formula": "Ra3Mn2O8", "space_group": "R-3m", "property": "Bader charges", "method": {"name": "r²SCAN+U (U = 1.7 eV on Mn), with Bader's analysis of the density", "program": "our DFT code", "known_error": "In our tests on over 100 crystals, our DFT code's and VASP's mean charges of an element differed by 0.01 e in the median, and by about 0.3 e at most, in perchlorates, where our DFT code's match a calculation with all the electrons."}, "notes": ["A Bader charge is not an oxidation state: in a salt it's usually smaller, and in an alloy it also counts how the atoms share the space.", "Our own script averages the atoms' charges, and gives any maximum of the density on a bond between two like atoms of a non-metal or metalloid to those atoms.", "The values leave out spin–orbit coupling.", "The remaining notes are on the crystal's structure and ground state.", "Nearly all the compounds of Ra from which the hull is built are copies of like elements' compounds, so a missing competing phase is likelier than usual.", "In our tests on oxides, the gap in r²SCAN with a U missed measured ones by 0.5 eV on average, and was about as often too wide as too narrow.", "r²SCAN+U can choose the wrong magnetic order, or give one to a crystal that really has none."], "values": {"mean_charges_e": {"Ra": 1.68, "Mn": 1.95, "O": -1.11}, "mean_basin_volumes_Å3": {"Ra": 26.2, "Mn": 7.6, "O": 15.3}}, "structure": {"cell": {"a": 5.837, "c": 22.016}, "sites": [["Ra", "3a", 0, 0, 0], ["Ra", "6c", 0, 0, 0.2078], ["Mn", "6c", 0, 0, 0.4074], ["O", "6c", 0, 0, 0.3313], ["O", "18h", 0.1579, 0.8421, 0.5662]], "relaxed_in": "r²SCAN+U (U = 1.7 eV on Mn)", "starting_structure": "a guess, made by putting other elements into another crystal's structure, with its cell estimated from like compounds, by learned potentials and a fit to DFT's volumes"}, "ground_state": {"method": "r²SCAN+U", "program": "our DFT code", "energy_above_hull_meV_per_atom": 1, "magnetic_order": "antiferromagnetic"}, "run_times": {"this_property": ["Our DFT code, r²SCAN+U single point with Bader charges (13 atoms, 196 k-points, spin-polarised): 81 s on 4 vCPUs (Intel Xeon)."]}}